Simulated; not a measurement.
{"formula": "CdSc2S4", "space_group": "Fd-3m", "property": "the gap in a hybrid whose share of exact exchange follows the crystal's screening", "method": {"name": "a dielectric-dependent hybrid, starting from the crystal as relaxed in r²SCAN", "program": "dft", "run_in": "DD-r²SCANH with spin–orbit coupling", "in_general": "DD-r²SCANH is r²SCAN with a share 1/ε∞ of exact exchange at every range. Elements beyond Ni bring spin–orbit coupling, except beside some lanthanides. Zero-point motion, narrowing wide gaps by up to 1 eV, is omitted. Allowing for both, over 39 solids (Riemelmoser et al., 2026, Nat. Commun. 17, 8323) its mean error was 0.1 eV for gaps under 4.5 eV and 0.4 above. HSE06 rivals it only below 2 eV. The DFT code gives the permittivity and the levels, and our own scripts find the band edges among them.", "caveats": ["This hybrid has no fitted number, but its authors chose r²SCAN as its base by agreement with measured band gaps, and this crystal may have been among those compared."]}, "notes": ["The DFT code calculated the crystal as relaxed in r²SCAN, with no atom moved, in the dielectric-dependent hybrid DD-r²SCANH, which here is r²SCAN with 15.5% exact exchange at every range.", "That share is the inverse of the electronic permittivity, which by perturbation theory in r²SCAN is 6.47."], "structure": {"origin_choice": 2, "cell": {"a": 10.774}, "sites": [["Cd", "8a", 0.125, 0.125, 0.125], ["Sc", "16d", 0.5, 0.5, 0.5], ["S", "32e", 0.2603, 0.2603, 0.2603]], "relaxed_in": "r²SCAN", "starting_structure": "a calculated one from the Materials Project"}, "values": {"band_gap_by_DD-r²SCANH_in_eV": 2.29, "excess_of_the_least_direct_gap_over_the_band_gap_by_DD-r²SCANH_in_eV": 0, "electronic_permittivity_by_r²SCAN": 6.47}, "notes_on_the_results": {"notes": ["Band gap in DD-r²SCANH, with spin–orbit coupling: 2.29 eV, direct, at Γ. Without the coupling the band gap is 2.32 eV. The change that the coupling makes was found on a coarser k-mesh."]}, "run_times": {"this_calculation": ["r²SCAN DFPT permittivity and Born charges with their ground state (14 atoms, 4×4×4 k-mesh, further k-points of its own for the field's response): 19 s on 16 vCPUs (Intel Xeon).", "r²SCAN-based global hybrid single point (14 atoms, 4×4×4 k-mesh): 39 s on 16 vCPUs (Intel Xeon).", "r²SCAN+SOC single point with band energies (14 atoms, 3×3×3 k-mesh, with a search for the band edges over many further k-points): 10 s on 16 vCPUs (Intel Xeon).", "r²SCAN-based global hybrid single point with band energies (14 atoms, 3×3×3 k-mesh, bands at 1 k-point): 37 s on 16 vCPUs (AMD EPYC).", "r²SCAN-based global hybrid+SOC single point (14 atoms, 3×3×3 k-mesh): 2.4 min on 16 vCPUs (Intel Xeon).", "Together these used 66 vCPU-minutes."]}}